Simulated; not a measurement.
{"formula": "AgAu2F12", "space_group": "P-1", "property": "lattice thermal conductivity", "of": {"temperature_K": 300}, "method": {"name": "the phonons' Boltzmann equation with three-phonon, four-phonon and isotope scattering but none by spins, and wave-like tunnelling between branches, on forces from r²SCAN+rVV10", "program": "The DFT code, phono3py 4.13 and FourPhonon 1.3, with our own scripts for the force constants", "known_error": "Our test against measurement left out runs that failed such a check."}, "notes": ["Ag and Au are ordered here on sites with like surroundings, over which a real sample may mix them at random. The conductivity is the ordered model's. Scattering by disorder is left out, so the disordered alloy's may be several times lower, above all where it mixes unlike masses.", "The forces are those of the antiferromagnetic state that was calculated, at 0 K. Heat that the spins carry is left out, and so is their scattering of phonons. That scattering would lower the lattice's part, above all where the spins are disordered. In our test at 300 K, MnF₂, MnO and MnTe, and NiO and Fe₂O₃ with a U, came out at 0.7 to 1.4 times their measured conductivities, but Cr₂O₃ at 3.4 times.", "Wavevectors q are in the reciprocal axes of the conventional cell.", "The values leave out spin–orbit coupling.", "The remaining notes are on the crystal's structure and ground state.", "Without a U, the gap in r²SCAN+rVV10 of a compound with moments on an open d shell can be several times too narrow.", "r²SCAN+rVV10 can choose the wrong magnetic order, or give one to a crystal that really has none."], "caution": "Some of these results are doubtful; see the notes after them.", "structure": {"cell": {"a": 5.028, "b": 5.385, "c": 8.363, "alpha": 75.94, "beta": 90.12, "gamma": 68.28}, "sites": [["Ag", "1a", 0, 0, 0], ["Au", "2i", 0.2489, 0.5201, 0.742], ["F", "2i", 0.1484, 0.2532, 0.2817], ["F", "2i", 0.1872, 0.2826, 0.6279], ["F", "2i", 0.2078, 0.2806, 0.9515], ["F", "2i", 0.2981, 0.7523, 0.5477], ["F", "2i", 0.317, 0.755, 0.8698], ["F", "2i", 0.3465, 0.7084, 0.2247]], "relaxed_in": "r²SCAN+rVV10", "starting_structure": "a guess, made by putting other elements into another crystal's structure, and relaxing or resizing it with learned potentials"}, "values": {"conductivity_W_per_m_K": null}, "ground_state": {"method": "r²SCAN+rVV10", "program": "dft", "energy_above_hull_meV_per_atom": 0, "magnetic_order": "antiferromagnetic", "kind_of_order_is_decided_in_this_method": false}, "notes_on_the_results": {"notes": ["The conductivity isn't settled, since much of the heat would pass by tunnelling between modes, which this method overestimates in a crystal of weakly bound layers, chains or molecules.", "The solution itself came to 0.72 W/(m K), as a mean over directions. That and the figures below may be far off, and count as no values. The force constants were fitted to the forces in 70 randomly displaced supercells, with Born charges found by perturbation theory with PBEsol+U, on the crystal as relaxed in that, with a U of 5 eV on Ag.", "By direction, the solution came to 0.66 W/(m K) along a, 0.90 along b and 0.62 along c, and its principal values are 0.54, 0.69 and 0.93. The lowest lies 26° from the normal to a and b. The lowest isn't settled, since much of it is tunnelling between modes, which this method overestimates across weakly bound layers or chains.", "The heat capacity is 2.51 MJ/(m³ K). In displacements as large as classical thermal motion's, the cubic forces are 17% of the harmonic ones. The strongest bonds set that figure, which says little of a loosely held atom. Over all the modes, most of which carry little heat, the phonons' widths are on average 5.3% of their frequencies, and would be 3.1% without four-phonon scattering. Four-phonon collisions make 24% of the scattering of those that carry the heat.", "Half of the heat is carried by phonons below 31 cm⁻¹, and nine tenths below 160, in a spectrum that reaches 665 and whose widest gap runs from 364 to 503. Half is carried by free paths of over 4.3 nm, in modes that hold 1.5% of the heat capacity. Half is carried by phonons that are faster than 1.3 km/s, and half by those that live longer than 3.3 ps. These medians follow whichever modes still carry the heat, so more scattering can raise them.", "By frequency, in steps of 25 cm⁻¹ from zero, the shares of the heat are 38, 33, 8, 4, 3, 2, 4, 1 and 2%, with 5% above 225. By branch, counted from the lowest at each wavevector, the first 6 carry 23, 23, 23, 4, 4 and 1%, and the other 39 together 22%.", "These are the 8 modes with the largest shares of the heat on this mesh of 405 wavevectors, each with its number of equivalent wavevectors, its frequency, speed and lifetime, and their joint share: branch 3 at q = (0, 1/9, 0), ×2, 20 cm⁻¹, 2.6 km/s, 15 ps, 3.6%; branch 2 at q = (0, 1/9, 0), ×2, 10 cm⁻¹, 1.5 km/s, 26 ps, 1.9%; branch 3 at q = (0, 0, 1/5), ×2, 22 cm⁻¹, 2.5 km/s, 6.3 ps, 1.6%; branch 1 at q = (1/9, 0, 0), ×2, 10 cm⁻¹, 1.6 km/s, 17 ps, 1.6%; branch 1 at q = (0, 1/9, 0), ×2, 8 cm⁻¹, 1.4 km/s, 21 ps, 1.5%; branch 1 at q = (0, 0, 1/5), ×2, 10 cm⁻¹, 1.3 km/s, 22 ps, 1.5%; branch 2 at q = (0, 1/9, 1/5), ×2, 15 cm⁻¹, 1.5 km/s, 17 ps, 1.5%; branch 3 at q = (1/9, 0, 0), ×2, 17 cm⁻¹, 2.2 km/s, 8.5 ps, 1.5%. The modes nearest Γ also stand for the longer waves that the mesh misses, so their shares, and those of the lowest frequencies, depend on the mesh. The four-phonon rates are sampled at random, so the lifetime and share of a mode that is scattered mostly that way can be far off.", "It would be 34% higher without four-phonon scattering, the same with one isotope of each element, and the same by relaxation times, which treat every collision as resisting the flow. Tunnelling between modes gives 32% of it, or 0.23 W/(m K), which is left out of the shares of the heat above. Our own correction for the longest sound waves, which phono3py's mesh samples poorly, gives 9% of the conductivity. In grains of 100 nm, whose walls scatter every phonon, it is 0.68 W/(m K), or 94% as much. That includes 0.23 W/(m K) of tunnelling, which was calculated again with the walls' scattering added to the modes' widths. Of the heat in those grains, tunnelling aside, half is carried below 34 cm⁻¹ and nine tenths below 165, and the lowest three branches carry 67%. Tunnelling isn't calculated again for the mean values without four-phonon scattering and with one isotope of each element, but is held at 0.23 W/(m K).", "By the fitted force constants, the lowest optical mode at Γ is 49 cm⁻¹, moving the atoms mostly along b, with 61% of its kinetic energy on Au and 39% on F; and the lowest mode of the waves that double the cell, at q = (0, 0, 1/2), is 20 cm⁻¹, moving the atoms mostly along b, with 52% of its kinetic energy on Au, 30% on F and 18% on Ag. Under 40 cm⁻¹ the fit can be off by tens of cm⁻¹, and can hide a weak instability. A mode can be low because its atoms are heavy, so these shares needn't show which atom is held most loosely.", "At 300 K its phonons are strongly damped. Heat then also shifts their frequencies, which is left out, and can change the value by a third or more.", "A separate calculation of its harmonic spectrum, by frozen waves, found no imaginary mode at its own wavevectors.", "The remaining notes are on the crystal's structure and ground state.", "The magnetic order is undecided, since the lowest states are too close to rank with confidence.", "The gap depends on the order: in r²SCAN+rVV10 and on the same k-points, another state, with a net moment of 1.0 μB per formula unit, has a gap that is 0.06 eV narrower."]}, "run_times": {"this_property": ["Drawing of randomly displaced supercells: 3 s on 4 vCPUs (AMD EPYC).", "r²SCAN+rVV10 single point, 74 runs (spin-polarised): from 29 s (90 atoms, 6 k-points) to 3.0 min (150 atoms, 9 k-points) on 16 vCPUs (AMD EPYC), summing to 76 min.", "PBEsol+U single point, 3 runs (30 atoms, spin-polarised): from 8 s (24 k-points) to 33 s (96 k-points) on 16 vCPUs (AMD EPYC), summing to 51 s.", "PBEsol+U search for the lowest filling of the orbitals (30 atoms, 8 k-points, spin-polarised, light settings): 19 s on 4 vCPUs (AMD EPYC).", "PBEsol+U relaxation, 3 runs (30 atoms, spin-polarised): from 29 s (48 k-points, 2 steps) to 64 s (48 k-points, 13 steps) on 16 vCPUs (AMD EPYC), summing to 2.2 min.", "PBEsol+U single point with band energies, 2 runs (30 atoms, 96 k-points, spin-polarised): 60 s (bands at 68 k-points) and 80 s (bands at 186 k-points) on 16 vCPUs (AMD EPYC).", "PBEsol+U DFPT permittivity and Born charges with their ground state (30 atoms, 96 k-points, further k-points of its own for the field's response, spin-polarised): 5.5 min on 16 vCPUs (AMD EPYC).", "phono3py and FourPhonon, phonon Boltzmann transport with three-phonon scattering and randomly sampled four-phonon processes, after a fit of force constants to given forces (15 atoms, 405 three-phonon q-points): 7.3 min on 16 vCPUs (AMD EPYC).", "Together these used 25 vCPU-hours."]}}